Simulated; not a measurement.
{"formula": "V3Co2Ga2", "space_group": "R-3m", "property": "relaxed structure and formation energy", "method": {"name": "r²SCAN", "program": "dft", "known_error": "On magnetic metals in our tests, it missed measured formation enthalpies by 0.08 eV per atom and volumes by 2% on average. Its competing phases and elements may have used any of our builds. Put on one zero, their energies agreed within 0.13 meV per atom in nine of ten, but about one magnetic run in fifty ended in another state."}, "notes": ["A learned potential took the relaxation's first steps, and DFT finished it. No distortion of lower symmetry was looked for, except any that an order of spins or orbitals brings, so the crystal may be unstable against one.", "The hull is built from a list of measured and predicted phases of these elements, in the same method. Most of those were relaxed by a learned potential and then loosely by DFT, which in a few left the potential's cell as it was.", "In our tests the cohesive energies of 22 transition metals missed by 0.4 eV per atom on average, and a compound carries its elements' errors in proportion.", "The states at the Fermi level are averaged over about 0.1 eV.", "A label such as V1 counts that element's sites, in the structure's order.", "The formation energy is relative to bcc V, ferromagnetic fcc Co (lower in r²SCAN than its usual form) and α-Ga.", "Our list of phases has no other structure of this formula, so none was compared.", "r²SCAN puts the magnetic metals Cr, Fe and Co too low in energy beside many of their compounds, so one that has been made can seem unstable, most of all where that element is among its competing phases. In our tests, the formation energies of CoSb, Co₂P, Zr₂Co, HfCo₂, FeGe, FeSi and Cr₃Si lay about 0.1 to 0.2 eV per atom above measured ones, but those of Pt's alloys with Cr or Fe (CrPt₃, FePt, FePt₃ and Fe₃Pt) lay about as far below.", "r²SCAN can give a metal moments that are too large, or that the real one lacks, and can choose the wrong order."], "values": {"formation_energy_eV_per_atom": -0.209, "energy_above_hull_meV_per_atom": 96, "cohesive_energy_eV_per_atom": 4.37, "band_gap_eV": 0.0, "states_at_fermi_level_per_eV_per_atom": 0.6, "unenhanced_sommerfeld_coefficient_mJ_per_K2_per_mol_of_atoms": 1.41, "density_g_per_cm3": 7.72, "volume_Å3_per_atom": 12.6, "magnetic_order": "antiferromagnetic", "kind_of_order_is_decided_in_this_method": true, "net_moment_μB_per_formula_unit": 0.0, "dimensions_of_bonding": 3, "is_polar": false, "nearest_neighbours_Å": {"V–Co": 2.4, "Co–Ga": 2.46}, "neighbours": {"V1": "6 Co at 2.54 Å, 2 V at 2.69 Å and 6 Ga at 2.87 Å", "V2": "4 Co (1 at 2.40 and 3 at 3.00 Å), 4 V (3 at 2.46 and 1 at 2.69 Å) and 6 Ga (3 at 2.63 and 3 at 2.92 Å)", "Co": "7 V (1 at 2.40, 3 at 2.54 and 3 at 3.00 Å), 4 Ga (1 at 2.46 and 3 at 2.49 Å) and 3 Co at 2.95 Å", "Ga": "4 Co (1 at 2.46 and 3 at 2.49 Å), 9 V (3 at 2.63, 3 at 2.87 and 3 at 2.92 Å) and 1 Ga at 2.78 Å"}, "lowest_mixture_of_other_formulas": [{"formula": "Co2VGa", "space_group": "Fm-3m", "share_of_atoms": 0.571, "formation_energy_eV_per_atom": -0.318, "structure_is_from": "the Materials Project"}, {"formula": "V3Ga", "space_group": "Fm-3m", "share_of_atoms": 0.286, "formation_energy_eV_per_atom": -0.278, "structure_is_from": "our own calculations"}, {"formula": "VGa", "space_group": "P4/mmm", "share_of_atoms": 0.143, "formation_energy_eV_per_atom": -0.301, "structure_is_by_analogy": true}], "energy_above_that_mixture_meV_per_atom": 96}, "structure": {"cell": {"a": 4.136, "c": 17.858}, "sites": [["V", "3a", 0, 0, 0], ["V", "6c", 0, 0, 0.1505], ["Co", "6c", 0, 0, 0.2847], ["Ga", "6c", 0, 0, 0.4222]], "relaxed_in": "r²SCAN", "before_relaxation": {"source": "a calculated one from the Alexandria database", "space_group": "R-3m", "cell": {"a": 4.158, "c": 17.865}, "sites": [["V", "3a", 0, 0, 0], ["V", "6c", 0, 0, 0.1496], ["Co", "6c", 0, 0, 0.2839], ["Ga", "6c", 0, 0, 0.4227]]}}, "run_times": {"relaxation_and_ground_state": ["The learned potential PET-OMat, first guess at the structure, which DFT may not use (7 atoms): 7 s on 4 vCPUs (AMD EPYC).", "r²SCAN single point, 5 runs (7 atoms): from 8 s (108 k-points, spin-polarised) to 16 s (784 k-points, spin-polarised, light settings) on 4 vCPUs (AMD EPYC), summing to 53 s.", "r²SCAN single point, 10 runs (spin-polarised): from 8 s (14 atoms, 392 k-points, light settings) to 31 s (14 atoms, 675 k-points) on 16 vCPUs, summing to 2.6 min.", "r²SCAN relaxation, 4 runs (spin-polarised): from 9 s (7 atoms, 500 k-points, 5 steps) to 39 s (14 atoms, 240 k-points, 6 steps) on 16 vCPUs (AMD EPYC), summing to 76 s.", "r²SCAN single point (7 atoms, 500 k-points, spin-polarised, light settings): 38 s on 4 vCPUs (AMD EPYC).", "r²SCAN single point with band energies (14 atoms, 675 k-points, bands at 144 k-points, spin-polarised): 25 s on 16 vCPUs (AMD EPYC).", "Together these used 75 vCPU-minutes."]}}